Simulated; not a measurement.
{"formula": "MnHfO4", "space_group": "P2/c", "property": "relaxed structure and formation energy", "method": {"name": "r²SCAN+U (U = 1.7 eV on Mn)", "program": "dft", "known_error": "On oxides and halides with a U in our tests, it missed measured formation enthalpies by 0.03 eV per atom and volumes by 1% on average. Its competing phases and elements may have used one too. Put on one zero, their energies agreed within 0.13 meV per atom in nine of ten, but about one magnetic run in fifty ended in another state."}, "notes": ["A learned potential took the relaxation's first steps, and DFT finished it. No distortion of lower symmetry was looked for, except any that an order of spins or orbitals brings, so the crystal may be unstable against one.", "The values with spin–orbit coupling rest on a further run, with no atom moved and the spins started along c. All the others leave it out.", "The hull is built from a list of measured and predicted phases of these elements, in the same method. Most of those were relaxed by a learned potential and then loosely by DFT, which in a few left the potential's cell as it was.", "The energies of the metals with a U, and of O₂, F₂ and Cl₂, each have a shift that is fitted to measured formation enthalpies.", "A label such as O1 counts that element's sites, in the structure's order.", "The formation energy is relative to Mn's fitted energy, hcp Hf and O₂'s fitted energy.", "Our list of phases has no other structure of this formula, so none was compared.", "Its gap is called direct or indirect in the zone of the magnetic cell, which is twice as large as the crystal's primitive cell and folds its bands.", "In our tests on oxides, the gap in r²SCAN with a U missed measured ones by 0.5 eV on average, and was about as often too wide as too narrow.", "r²SCAN+U can choose the wrong magnetic order, or give one to a crystal that really has none."], "values": {"formation_energy_eV_per_atom": -2.818, "energy_above_hull_meV_per_atom": 50, "band_gap_eV": 1.97, "gap_is_direct": false, "least_direct_gap_eV": 2.16, "density_g_per_cm3": 8.03, "volume_Å3_per_atom": 10.25, "magnetic_order": "antiferromagnetic", "kind_of_order_is_decided_in_this_method": true, "net_moment_μB_per_formula_unit": 0.0, "formation_energy_with_spin_orbit_eV_per_atom": -2.815, "band_gap_with_spin_orbit_eV": 1.97, "dimensions_of_bonding": 3, "is_polar": false, "nearest_neighbours_Å": {"Mn–O": 1.85, "Hf–O": 2.05}, "neighbours": {"Mn": "6 O (2 at 1.85, 2 at 1.92 and 2 at 1.94 Å) [MnO₆ octahedron, angles 77 to 105°]", "Hf": "8 O (6 at 2.05 to 2.18 and 2 at 2.60 Å)", "O1": "2 Mn at 1.92 and 1.94 Å and 2 Hf at 2.11 and 2.60 Å", "O2": "1 Mn at 1.85 Å and 2 Hf at 2.05 and 2.18 Å"}, "shortest_distances_of_other_pairs_Å": {"Mn–Mn": 3.03, "Mn–Hf": 3.27, "Hf–Hf": 3.35}, "lowest_mixture_of_other_formulas": [{"formula": "HfO2", "space_group": "P2_1/c", "share_of_atoms": 0.5, "formation_energy_eV_per_atom": -3.9, "structure_is_from": "the Materials Project"}, {"formula": "MnO2", "space_group": "P4_2/mnm", "share_of_atoms": 0.5, "formation_energy_eV_per_atom": -1.836, "structure_is_from": "the Materials Project"}], "energy_above_that_mixture_meV_per_atom": 50}, "structure": {"cell": {"a": 4.744, "b": 5.22, "c": 5.016, "beta": 97.87}, "sites": [["Mn", "2e", 0, 0.1629, 0.25], ["Hf", "2f", 0.5, 0.7132, 0.25], ["O", "4g", 0.23, 0.0826, 0.9757], ["O", "4g", 0.259, 0.4033, 0.4015]], "relaxed_in": "r²SCAN+U (U = 1.7 eV on Mn)", "before_relaxation": {"source": "a calculated one from the Alexandria database", "space_group": "P2/c", "cell": {"a": 4.712, "b": 5.472, "c": 5.093, "beta": 94.52}, "sites": [["Mn", "2e", 0, 0.1524, 0.25], ["Hf", "2f", 0.5, 0.6851, 0.25], ["O", "4g", 0.222, 0.0976, 0.9484], ["O", "4g", 0.2626, 0.3894, 0.4029]]}}, "notes_on_the_results": {"notes": ["Through its 6 O, Mn shares edges with 2 Mn and 4 Hf, and corners with 4 Hf. Through its 8 O, Hf shares edges with 4 Mn and 4 Hf, and corners with 4 Mn.", "Occupations of the d shells' natural orbitals, out of 1 for each spin, with U = 1.7 eV on Mn: Mn, majority 0.99 × 3, 0.48, 0.46 and minority 0.33, 0.31, 0.15, 0.13, 0.12."]}, "run_times": {"relaxation_and_ground_state": ["The learned potential PET-OMat, first guess at the structure, which DFT may not use (12 atoms): 10 s on 4 vCPUs (Intel Xeon).", "r²SCAN+U single point, 9 runs (12 atoms): from 12 s (90 k-points, light settings) to 23 s (90 k-points, spin-polarised, light settings) on 4 vCPUs (AMD EPYC), summing to 2.5 min.", "r²SCAN+U single point, 13 runs (spin-polarised): from 9 s to 30 s (both of those: 24 atoms, 45 k-points, light settings) on 16 vCPUs (AMD EPYC), summing to 3.3 min.", "r²SCAN+U relaxation, 2 runs (spin-polarised): 14 s (12 atoms, 72 k-points, 9 steps) and 18 s (24 atoms, 40 k-points, 5 steps) on 16 vCPUs (AMD EPYC).", "r²SCAN+U single point with band energies, 3 runs (24 atoms, spin-polarised): from 17 s (30 k-points, bands at 12 k-points) to 46 s (168 k-points, bands at 93 k-points) on 16 vCPUs (AMD EPYC), summing to 93 s.", "r²SCAN+U+SOC single point with band energies (24 atoms, 30 k-points, bands at 12 k-points): 2.2 min on 16 vCPUs (AMD EPYC).", "Together these used 2.2 vCPU-hours."]}}